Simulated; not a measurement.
{"formula": "Ca5Sn3Br16", "space_group": "Cm", "property": "Mössbauer parameters", "of": {"nucleus": "119Sn"}, "method": {"name": "r²SCAN+rVV10", "program": "dft", "known_error": "In our tests its isomer shifts missed 27 measured ones by 0.12 mm/s on average, and its splittings were typically a quarter off, and too large for tin(II)."}, "notes": ["The parameters are for atoms at rest. Velocities are for the γ ray of 23.87 keV. The splitting has the sign of eQVzz, for the excited level's tabulated quadrupole moment Q of −132 mb (Stone, IAEA, INDC(NDS)-0833, 2021). A site's number counts its element's sites in the structure's order.", "The isomer shift is against CaSnO₃ or SnO₂, from the density at the nucleus by a straight line that is fitted to the measured shifts of 27 sites. How well it ranks similar crystals hasn't been tested.", "Spin–orbit coupling is left out, which can move the gradients at and beside Sn. In our tests it moved some heavy elements' by next to nothing, and Bi's in Bi₂Se₃ by over half.", "The remaining notes are on the crystal's structure and ground state.", "The gap of a halide in r²SCAN+rVV10 is typically 25 to 35% too narrow, by our tests."], "structure": {"cell": {"a": 14.787, "b": 8.449, "c": 13.051, "beta": 90.12}, "sites": [["Ca", "2a", 0, 0, 0], ["Ca", "2a", 0.1646, 0, 0.267], ["Ca", "2a", 0.4975, 0, 0.7639], ["Ca", "4b", 0.4153, 0.2484, 0.498], ["Sn", "2a", 0.6629, 0, 0.5001], ["Sn", "4b", 0.2477, 0.2484, -0.0008], ["Br", "2a", 0.1592, 0, 0.8715], ["Br", "2a", 0.3234, 0, 0.1341], ["Br", "2a", 0.3426, 0, 0.6268], ["Br", "2a", 0.4946, 0, 0.3741], ["Br", "2a", 0.6688, 0, 0.8658], ["Br", "2a", 0.8361, 0, 0.6184], ["Br", "2a", 0.8381, 0, 0.1237], ["Br", "2a", 0.9969, 0, 0.3793], ["Br", "4b", 0.0738, 0.2602, 0.6286], ["Br", "4b", 0.0854, 0.2349, 0.1306], ["Br", "4b", 0.2543, 0.2509, 0.3741], ["Br", "4b", 0.4186, 0.2559, 0.8769]], "relaxed_in": "r²SCAN+rVV10", "starting_structure": "a calculated one from the Alexandria database"}, "values": {"sites": {"Sn1": {"isomer_shift_mm_per_s": 4.25, "quadrupole_splitting_mm_per_s": 0.15, "Vzz_1e21_V_per_m2": -1.61, "asymmetry": 0.74, "Vzz_axis": "at 55° to its shortest bond (to Br)"}, "Sn2": {"isomer_shift_mm_per_s": 4.26, "quadrupole_splitting_mm_per_s": 0.11, "Vzz_1e21_V_per_m2": -1.26, "asymmetry": 0.72, "Vzz_axis": "at 56° to its shortest bond (to Br)"}}, "mean_isomer_shift_mm_per_s": 4.26}, "ground_state": {"method": "r²SCAN+rVV10", "program": "dft", "energy_above_hull_meV_per_atom": 26, "magnetic_order": "none"}, "notes_on_the_results": {"notes": ["By Löwdin's projections, Sn1's valence shell holds 1.96 s and 1.44 p electrons, of which the p orbital along the axis of Vzz holds 0.50 electrons, and the two across it 0.47 each on average; Sn2's valence shell holds 1.97 s and 1.43 p electrons, of which the p orbital along the axis of Vzz holds 0.49 electrons, and the two across it 0.47 each on average. These counts move charge from anions to cations, so they compare only between sites with like neighbours, and to about 0.03 electron. In our tests an imbalance of under 0.2 electron followed the gradient poorly. In a few test crystals an s electron was worth about +3.6 mm/s of shift, and a p electron −0.4."]}, "run_times": {"this_property": ["r²SCAN+rVV10 single point with electric field gradients (24 atoms, 48 k-points): 40 s on 16 vCPUs (Intel Xeon).", "r²SCAN+rVV10 single point (24 atoms, 48 k-points): 44 s on 16 vCPUs (Intel Xeon).", "Together these used 22 vCPU-minutes."]}}